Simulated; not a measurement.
{"formula": "SbO2F", "space_group": "Pnna", "property": "effective masses", "method": {"name": "r²SCAN without spin–orbit coupling or phonons, as the bare bands' conductivity masses, averaged over each edge's carriers at 300 K", "program": "The DFT code and BoltzTraP2 26.3.1", "known_error": "We have no test on bands as narrow as its holes', whose masses depend strongly on the functional, and whose real carriers often hop as small polarons, while in our tests the electrons' masses of 12 semiconductors were 8% off HSE06's."}, "notes": ["A carrier's mass is the harmonic mean over directions.", "The distance to the next band is the least at one k-point, among the states within 0.1 eV of the edge.", "Coordinates of k are in the reciprocal axes of the conventional cell.", "The remaining notes are on the crystal's structure and ground state.", "The gap in r²SCAN is typically 20 to 30% too narrow, by our tests."], "caution": "The crystal's structure or ground state is in some doubt; see the notes after the results.", "values": {"electron_mass_mₑ": 0.48, "electron_masses_by_direction_mₑ": {"along a": 0.43, "along c": 0.46, "along b": 0.57}, "electron_density_of_states_mass_mₑ": 0.47, "effective_density_of_conduction_states_at_300_K_per_cm3": 8.2e+18, "conduction_bottom_at": "Γ", "distance_to_the_next_conduction_band_eV": 1.79, "hole_mass_mₑ": 3.4, "hole_masses_by_direction_mₑ": {"along b": 2.0, "along c": 3.8, "along a": 8.6}, "hole_density_of_states_mass_mₑ": 5.8, "effective_density_of_valence_states_at_300_K_per_cm3": 3.5e+20, "valence_top_at": "near k = (0, 0.43, 0)", "distance_to_the_next_valence_band_eV": 0.0}, "structure": {"cell": {"a": 5.43, "b": 4.819, "c": 8.6}, "sites": [["Sb", "4c", 0.25, 0, 0.0664], ["O", "8e", 0.0473, 0.2205, 0.9224], ["F", "4d", 0.1326, 0.25, 0.25]], "relaxed_in": "r²SCAN", "starting_structure": "a calculated one from the Alexandria database"}, "ground_state": {"method": "r²SCAN", "program": "dft", "energy_above_hull_meV_per_atom": 132, "magnetic_order": "none"}, "notes_on_the_results": {"notes": ["The remaining notes are on the crystal's structure and ground state.", "The crystal lies 132 meV per atom above another structure of this formula, one from our own calculations in space group P2_1/c, whose strongest bonds, judged by their lengths, form layers."]}, "run_times": {"this_property": ["r²SCAN single point with band energies, 2 runs (16 atoms, 48 k-points): 12 s (bands at 1 k-point) and 18 s (bands at 52 k-points) on 4 vCPUs (Intel Xeon).", "r²SCAN single point with band energies, 5 runs (16 atoms, 48 k-points): from 9 s (bands at 168 k-points) to 20 s (bands at 320 k-points) on 16 vCPUs (Intel Xeon), summing to 77 s.", "BoltzTraP2, band interpolation and Boltzmann transport (16 atoms, 7 bands, 691 irreducible k-points): 21 s on 4 vCPUs (AMD EPYC).", "Together these used 24 vCPU-minutes."]}}